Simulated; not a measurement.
{"formula": "CuMnTeSe", "space_group": "R3m", "property": "magnetocrystalline anisotropy and orbital moments", "method": {"name": "r²SCAN with spin–orbit coupling, in the projected form, by second variation, summed by tetrahedra", "program": "dft", "known_error": "On 20 ferromagnetic metals in our tests, given their measured structures and orders, it had the measured easy direction for 16 and the anisotropy constant within a factor of two for 10, but another order can reverse its sign. r²SCAN has no unique form for spins that can tilt. On 60 random magnets with small cells, in the DFT code but with smearing, older PAW data and coarser k-meshes, the spin–orbit part in its multicollinear form, which we trust less, differed from the projected form's by a median of 21%, and had the other sign for 6. In the projected form, second variation came within 10% of self-consistent runs for 56 of the 58 of those that had both."}, "notes": ["The anisotropy is for 0 K, and includes the dipolar energy. We haven't tested the orbital moments against measurements.", "The remaining notes are on the crystal's structure and ground state.", "Without a U, r²SCAN+rVV10 can turn an insulating sulfide or selenide with moments into a metal, as r²SCAN did GaV₄S₈ in our tests, though most such metals had no gap in HSE06 either.", "r²SCAN+rVV10 can give a metal moments that are too large, or that the real one lacks, and can choose the wrong order."], "caution": "The crystal's structure or ground state is in some doubt; see the notes after the results.", "values": {"anisotropy_constant_MJ_per_m3": 0.71, "anisotropy_energy_meV_per_magnetic_atom": 0.44, "easy_axis": "b", "hard_axis": "[1 0.50 −0.03]", "direction_is_clear_of_the_k_point_error": true, "orbital_moments_μB": {"spins along b": {"Cu": 0.006, "Mn": 0.019, "Te": 0.028}, "spins along [1 0.50 0.95]": {"Cu": 0.003, "Mn": 0.014, "Te": 0.015}}}, "structure": {"cell": {"a": 4.072, "c": 20.528}, "sites": [["Cu", "3a", 0, 0, 0], ["Mn", "3a", 0, 0, 0.4898], ["Te", "3a", 0, 0, 0.6214], ["Se", "3a", 0, 0, 0.1164]], "relaxed_in": "r²SCAN+rVV10", "starting_structure": "a calculated one from the Alexandria database"}, "ground_state": {"method": "r²SCAN+rVV10", "program": "dft", "energy_above_hull_meV_per_atom": 82, "magnetic_order": "antiferromagnetic"}, "notes_on_the_results": {"notes": ["In the calculated order, spins are opposed in 2/3 of the Mn–Mn pairs at 4.07 Å. The real crystal's pattern can be another.", "Spin–orbit coupling is added to the collinear state by second variation. In r²SCAN the spin moments within atomic spheres are Cu ±0.06, Mn ±4.15, Te ±0.06 μB.", "The easiest direction is b. Spins along [1 0.50 0.95] cost 0.44 meV per magnetic atom more, and along [1 0.50 −0.03], the hardest, 1.94. The barrier between the first two is K = 0.71 MJ/m³, to within about 0.06 from the k-points and how they are summed. The order has less symmetry than the crystal, and this is for the domain whose spins are reversed by the shortest step along [110] and kept by that along b.", "In meV per magnetic atom, the energy along [1 0.50 0.95] less that along b is made of +0.49 from spin–orbit coupling in second variation with smearing, −0.07 from removing the smearing and +0.02 from the dipolar fields between the atoms (without a sample's shape). Half the change in each element's spin–orbit energy is Cu −0.04, Mn −0.27, Te +0.67, Se +0.08. That splits what two elements cause together equally between them, and would add up to the first part if second order were exact.", "Orbital moments are means over a site's atoms, projected on orthogonalised (Löwdin) atomic orbitals, in second variation, and positive where parallel to the atom's spin.", "The dipolar part is summed over the spin density of the run without spin–orbit coupling. It leaves out each atom's field on itself, taking an atom to be all the points that lie nearest to it.", "In its projected form, r²SCAN sees the spin density only along the direction that is being tested, so a tilt of the spins away from that direction has no exchange field.", "The finest k-mesh has 2,016 points. The directions' energies are summed on it by tetrahedra, which have no smearing but converge more slowly with the k-mesh. The density, the spin and orbital moments and the elements' shares have a Gaussian smearing of 0.1 eV. The PAW data and the cutoff, of 528 eV, are the defaults of the DFT code.", "The remaining notes are on the crystal's structure and ground state.", "In its magnetic order, a distortion strains the crystal by up to 1.8%, which is averaged out in the structure that is given."]}, "run_times": {"this_property": ["r²SCAN single point (8 atoms, 252 k-points, spin-polarised): 22 s on 8 vCPUs (Intel Xeon).", "NumPy and SciPy, dipolar sum over the spin density: 2 s on 8 vCPUs (Intel Xeon).", "r²SCAN single point with force-theorem magnetic anisotropy, continued from the converged state (8 atoms, 252 k-points, 2,016-point k-mesh for the non-self-consistent bands, spin-polarised): 4.8 min on 8 vCPUs (Intel Xeon).", "Together these used 42 vCPU-minutes."]}}